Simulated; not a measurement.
{"what": "The least recoil energy that knocks AlF off a surface, as in sputtering and in the ion step of plasma atomic layer etching", "surface": "bare Al(111), then modified (added F: 12 in the cell, or 14.5 per nm²)", "kick": "It's given to the group AlF, led by its Al, along the outward normal. All its atoms get the same velocity, whereas a real collision usually hits one. Of a recoil of the Al alone, only 59% would be the motion of the group as a whole, so its threshold could be quite different.", "series": "Other records change the material, its ending, the modifier, its coverage, the kicked atoms or the angle.", "method": "Born–Oppenheimer molecular dynamics in plane-wave PAW DFT, with r²SCAN in VASP, a cutoff of 400 eV and no dipole correction. It has a shifted 2×2 mesh, Gaussian smearing of 0.2 eV, whose free energy it follows, and the PAW files Al and F.", "search": "The kicked atoms are given one common velocity, and the rest start still, at 0 K. Velocity Verlet moves them on VASP's forces, with no thermostat and a time step that keeps each move under about 0.1 Å. As bonds stretch, the electrons are solved again from spin-polarised starts, and a lower state is taken. A trial near the threshold then goes back to about where that state became the lower. The energy that it still gains is added to the outward motion of the kicked atoms and their ligands. A trial ends once the leading atom has turned back, or has come clear, with whatever it carries, by 2.5 Å more than the covalent radii's sum and at least 4 Å, or by 0.8 Å less once it's over the whole slab and pulled by under 0.2 eV/Å. One that does neither in 1.6 ps or 700 steps, or that nears the slab's next image, counts as not leaving. One that is clear counts as leaving if it has energy to spare. That is its kinetic energy along the normal, less the binding that remains and the numerical drift of the total energy, of which a hot molecule, or one with atoms that weren't kicked, is charged only its rise's share. The binding comes from the slab and the fragment calculated apart, each neutral and as it stands. Kicks are tried until one that takes it off and one that doesn't lie within 6%. That assumes that a stronger kick never does less, which can fail where the atom runs into others or can take them with it. Where that seemed likely, a weaker kick was tried too.", "limits": "This is one site and one direction, and counts only the first flight. What leaves is taken to be neutral, and the electrons stay in their lowest state that was found. Their total spin is free to change, which a real flight may be too quick for, and would then cost more. There are no vibrations, which would spread the threshold, and no spin–orbit coupling, which would lower it for a heavy open-shell atom. It isn't the ion energy at which sputtering begins, since an ion passes on only part of its energy, and that has to be turned outwards.", "check_against_measurements": "Three thresholds in r²SCAN were checked against electron-beam damage. A threshold's largest part is the energy to free an atom, which was checked by 24 elements' cohesive energies, without zero-point or spin–orbit terms. In r²SCAN those are a mean of 0.36 eV (6%) off, and the differences between elements 0.51 eV (25%), of which 94% have the right sign. The three thresholds meet the marks that were set beforehand, but those differences miss theirs, of 20%, so a comparison between elemental solids is rough. Al's own cohesive energy is 3.61 eV, 6.5% over the measured one (Kittel, 2005). Its bonds to other elements weren't checked.", "slab": "Al₆₀F₁₂, over 83 Å². The slab was cut from the bulk crystal, with 5 atomic layers. The lowest 2 are held at the bulk's places. The modified layer is the lowest, in r²SCAN+rVV10 in our DFT code, of those that learned potentials proposed after 18,202 trial structures. A plasma leaves a layer that is less ordered, and often thicker. Its lattice is r²SCAN+rVV10's, from our DFT code. Its free atoms were relaxed in r²SCAN in VASP, to a largest force of 0.03 eV/Å.", "threshold_in_r²SCAN": {"eV": 8.1, "between_eV": [7.882, 8.315], "found": "as the middle of those two kicks, to within 2.7%", "the_Al_leaves_just_above_it_as": "AlF₂"}, "the_kicked_atoms": {"about": "In r²SCAN, before the kick. Bonds are judged by distance, up to 1.25 times the covalent radii's sum, but none is counted between a compound's cations, and only one for an H on a non-metal. Bader's charges scatter by about 0.1 e between like atoms.", "kicked_mass_Da": 46.0, "depth_of_the_Al_under_the_highest_atom_Å": 1.46, "bonds_to_the_rest_Å": {"Al–Al": [2.83], "Al–F": [1.76, 1.79, 1.81, 1.9]}, "bonds_within_the_group_Å": {"Al–F": [1.64]}, "Bader_charges_e": {"the_kicked_Al": 2.53, "the_whole_group": 1.7, "mean_of_the_atoms_that_hold_it": {"Al": 2.55, "F": -0.89}}}, "frozen_removal_energy": {"about": "The energy to take the kicked atoms far away with every atom frozen, theirs and the slab's, as single points on the r²SCAN structure. The slab and the free atoms are each neutral, and each the lowest that a few starting spins led to. The other methods start from r²SCAN's electronic states, and only rVV10 has long-range dispersion. Nothing relaxes, so it's more than a desorption energy.", "eV": {"r²SCAN": 8.13, "r²SCAN+rVV10": 8.31, "PBEsol": 7.57, "RPBE": 6.52}, "the_methods": "agree that it costs energy", "spread_eV": 1.79, "spread_%_of_r²SCAN's": 22.0, "moments_in_r²SCAN_μB": {"free AlF": 0, "the slab that is left": 0.11}}, "trials_in_r²SCAN": [{"kick_eV": 6.982, "outcome": "the Al turned back", "after_fs": 374, "steps_calculated": 124, "highest_rise_of_the_group's_centre_Å": 2.56, "gained_by_changes_of_spin_state_eV": 0.07, "drift_of_the_total_energy_%_of_the_kick": 0.1}, {"kick_eV": 7.882, "outcome": "the Al turned back", "after_fs": 288, "steps_calculated": 105, "highest_rise_of_the_group's_centre_Å": 3.56, "gained_by_changes_of_spin_state_eV": 0.11, "drift_of_the_total_energy_%_of_the_kick": -3.4}, {"kick_eV": 8.315, "outcome": "AlF₂ leaves", "after_fs": 243, "steps_calculated": 94, "highest_rise_of_the_group's_centre_Å": 4.68, "kinetic_energy_along_the_normal_eV": 0.26, "binding_that_remains_eV": 0.13, "spare_eV": 0.08, "gained_by_changes_of_spin_state_eV": 0.02, "drift_of_the_total_energy_%_of_the_kick": 1.2}, {"kick_eV": 9.903, "outcome": "AlF₂ leaves", "after_fs": 147, "steps_calculated": 78, "highest_rise_of_the_group's_centre_Å": 4.75, "kinetic_energy_along_the_normal_eV": 1.76, "binding_that_remains_eV": 0.09, "spare_eV": 1.59, "gained_by_changes_of_spin_state_eV": 0.08, "drift_of_the_total_energy_%_of_the_kick": 1.1}, {"kick_eV": 11.68, "outcome": "AlF₂ leaves", "after_fs": 109, "steps_calculated": 65, "highest_rise_of_the_group's_centre_Å": 4.36, "kinetic_energy_along_the_normal_eV": 2.69, "binding_that_remains_eV": 0.16, "spare_eV": 2.47, "gained_by_changes_of_spin_state_eV": 0.01, "drift_of_the_total_energy_%_of_the_kick": 0.7}], "the_slowest_flight_that_left": {"about": "In r²SCAN, after the kick of 8.315 eV. The rise, the kinetic energy and the pull are along the normal, for the centre of mass of the kicked atoms with any ligands that hung on them, less any that have broken away. Their moment is that within the PAW spheres, which hold only part of it.", "columns": ["fs", "rise_Å", "kinetic_energy_eV", "the_cell's_potential_energy_eV", "pull_back_eV_per_Å", "moment_μB"], "rows": [[9.0, 0.51, 6.69, 1.56, 5.29, 0.0], [20.97, 1.06, 3.58, 4.14, 5.16, 0.0], [34.83, 1.52, 1.96, 4.77, 2.2, 0.28], [55.68, 2.05, 1.21, 4.89, 1.09, 0.3], [79.76, 2.55, 0.96, 5.49, 0.58, 0.31], [105.59, 3.02, 0.63, 5.28, -0.07, 0.3], [134.68, 3.53, 0.64, 5.49, 1.68, 0.29], [170.64, 4.02, 0.4, 6.31, 1.11, 0.27], [222.94, 4.51, 0.15, 6.24, -0.39, 0.28]], "hardest_pull_eV_per_Å": 5.91, "at_a_rise_of_Å": 0.75, "as_AlF₂_comes_clear": {"angle_from_the_normal_deg": 61, "kinetic_energy_of_its_sideways_motion_eV": 0.81, "kinetic_energy_of_its_rotation_and_vibration_eV": 0.13, "kinetic_energy_of_the_slab_eV": 1.29, "largest_move_of_an_atom_of_the_slab_Å": 2.15}}, "tests_of_the_method": {"The frozen removal energy in r²SCAN on a shifted 4×4 mesh": {"eV": 8.15, "difference_eV": 0.02, "difference_%": 0.3}}, "structure": {"about": "In Å, with atoms counted from 0.", "cell": [[9.77, 0.0, 0.0], [-4.885, 8.461, 0.0], [0.0, 0.0, 27.7]], "symbols": ["Al", "Al", "Al", "Al", "Al", "Al", "Al", "Al", "Al", "Al", "Al", "Al", "Al", "Al", "Al", "Al", "Al", "Al", "Al", "Al", "Al", "Al", "Al", "Al", "Al", "Al", "Al", "Al", "Al", "Al", "Al", "Al", "Al", "Al", "Al", "Al", "Al", "Al", "Al", "Al", "Al", "Al", "Al", "Al", "Al", "Al", "Al", "Al", "Al", "Al", "Al", "Al", "Al", "Al", "Al", "Al", "Al", "Al", "Al", "Al", "F", "F", "F", "F", "F", "F", "F", "F", "F", "F", "F", "F"], "positions": [[-1.628, 2.82, 2.0], [-1.628, 5.64, 2.0], [-4.071, 7.051, 2.0], [0.814, 1.41, 2.0], [0.814, 4.23, 2.0], [3.256, 0.0, 2.0], [3.256, 2.82, 2.0], [3.256, 5.64, 2.0], [0.814, 7.051, 2.0], [5.699, 1.41, 2.0], [5.699, 4.23, 2.0], [8.141, 0.0, 2.0], [-0.814, 1.41, 4.303], [-0.814, 4.23, 4.303], [-3.256, 5.64, 4.303], [1.628, 0.0, 4.303], [1.628, 2.82, 4.303], [-0.814, 7.051, 4.303], [4.071, 1.41, 4.303], [4.071, 4.23, 4.303], [1.628, 5.64, 4.303], [6.513, 0.0, 4.303], [6.513, 2.82, 4.303], [4.071, 7.051, 4.303], [-0.008, -0.01, 6.666], [-0.017, 2.776, 6.673], [-2.455, 4.202, 6.681], [-2.447, 7.017, 6.623], [2.419, 1.39, 6.671], [-0.014, 5.618, 6.65], [4.885, 0.0, 6.68], [4.888, 2.814, 6.681], [2.43, 4.201, 6.623], [2.444, 7.043, 6.668], [7.306, 1.39, 6.656], [4.886, 5.615, 6.685], [-4.05, 7.041, 8.999], [0.765, 1.402, 9.217], [-1.664, 2.81, 9.034], [-1.7, 5.61, 9.012], [3.204, -0.007, 8.985], [0.842, 4.169, 8.958], [0.783, 6.995, 8.975], [5.687, 1.421, 9.1], [3.28, 2.834, 9.0], [3.279, 5.635, 8.957], [8.111, 0.021, 9.015], [5.703, 4.221, 9.234], [-4.62, 2.865, 14.295], [1.676, -0.122, 11.506], [-0.705, 4.312, 11.15], [1.656, 5.651, 11.299], [-0.766, 7.008, 11.289], [1.774, 2.838, 11.389], [4.037, 4.347, 11.418], [6.533, -0.042, 11.255], [4.065, 1.3, 11.39], [5.588, 9.897, 14.347], [4.08, 7.072, 11.193], [7.818, 2.195, 13.747], [6.252, 9.588, 15.811], [4.445, 1.63, 13.247], [6.689, 3.63, 13.775], [-5.374, 4.107, 13.203], [8.943, 0.749, 13.708], [8.667, 3.172, 12.473], [-5.38, 3.181, 15.711], [6.968, 1.324, 12.41], [1.516, 0.161, 13.342], [6.49, 1.65, 14.834], [11.167, 2.645, 13.267], [4.247, 11.131, 14.871]], "held_atoms": [0, 1, 2, 3, 4, 5, 6, 7, 8, 9, 10, 11, 12, 13, 14, 15, 16, 17, 18, 19, 20, 21, 22, 23], "kicked_atoms": [57, 60], "direction_of_the_kick": [0, 0, 1], "moves_of_over_0.2_Å_by_the_end_of_the_trial_at_8.315_eV": {"Al 37": [0.11, 0.0, 0.22], "Al 38": [0.08, 0.02, 0.46], "Al 39": [0.12, -0.03, 0.23], "Al 40": [0.07, -0.09, 0.25], "Al 42": [0.07, 0.04, 0.21], "Al 43": [0.08, -0.04, 0.3], "Al 44": [0.14, -0.03, 0.37], "Al 48": [0.07, -0.1, 0.19], "Al 49": [0.18, -0.31, 0.17], "Al 50": [0.39, -0.26, 0.46], "Al 51": [0.28, -0.05, 0.13], "Al 52": [0.21, -0.33, 0.35], "Al 53": [0.3, -0.16, 0.37], "Al 54": [0.41, 0.12, 0.11], "Al 55": [0.18, -0.08, 0.31], "Al 56": [0.18, -0.36, 0.32], "Al 57": [-2.13, 1.75, 4.79], "Al 58": [0.12, 0.15, 0.15], "Al 59": [0.11, -0.1, 0.49], "F 60": [-3.89, 1.88, 4.52], "F 61": [0.23, -0.23, 0.12], "F 62": [0.2, -0.03, 0.68], "F 63": [0.79, -0.22, -0.23], "F 64": [0.14, 0.55, 1.33], "F 65": [0.22, -0.02, 0.62], "F 67": [0.42, -0.19, 0.4], "F 68": [0.93, -1.8, -0.7], "F 69": [-0.07, -0.17, 0.19], "F 70": [1.21, 0.32, -0.03], "F 71": [-1.45, 0.18, 2.76]}}, "run_times": ["r²SCAN relaxation in VASP (72 atoms): 813 s on 32 vCPUs (Intel Xeon).", "single point in VASP (r²SCAN), 7 runs (69 to 72 atoms): 153 to 879 s each on 32 vCPUs (AMD EPYC, Intel Xeon).", "single points of a free atom or molecule in VASP, in several spin states (r²SCAN), 4 runs (2 to 3 atoms): 38 to 50 s each on 16 vCPUs (AMD EPYC, Intel Xeon).", "a leg of a r²SCAN trajectory in VASP, 11 runs (72 atoms): 1,646 to 9,407 s each on 32 vCPUs (AMD EPYC, Intel Xeon).", "single points in VASP (r²SCAN, r²SCAN+rVV10, PBEsol, RPBE), 2 runs (70 to 72 atoms): 227 to 278 s each on 32 vCPUs (AMD EPYC, Intel Xeon).", "single points of a free atom or molecule in VASP, in several spin states (r²SCAN, r²SCAN+rVV10, PBEsol, RPBE) (2 atoms): 60 s on 16 vCPUs (Intel Xeon).", "r²SCAN single point in VASP, with Bader's charges by critic2 (72 atoms): 204 s on 32 vCPUs (Intel Xeon)."]}